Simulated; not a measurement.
{"formula": "PbVO(PO4)", "space_group": "P-1", "property": "magnetic ground state among collinear orders", "method": {"name": "r²SCAN+U (U = 1 eV on V)", "program": "dft", "known_error": "On oxides and halides with a U in our tests, it told rightly whether a magnet has a net moment or is an antiferromagnet in 158 of 184, missed measured ordered moments by 0.3 μB on average, and gave an order to 10 of 11 that really have none. Its competing phases and elements may have used any of our builds. Put on one zero, their energies agreed within 0.13 meV per atom in nine of ten, but about one magnetic run in fifty ended in another state."}, "notes": ["The moments are spins alone, and a site's is that within a sphere whose radius is about 0.4 of its atom's shortest bond.", "The values with spin–orbit coupling rest on a further run, with no atom moved and the spins started along c. All the others leave it out.", "In our tests on oxides, the gap in r²SCAN with a U missed measured ones by 0.5 eV on average, and was about as often too wide as too narrow."], "caution": "Some of these results are doubtful; see the notes after them.", "structure": {"cell": {"a": 5.333, "b": 6.626, "c": 6.904, "alpha": 114.02, "beta": 107.24, "gamma": 95.27}, "sites": [["Pb", "2i", 0.0966, 0.2901, 0.0452], ["V", "2i", 0.3415, 0.8653, 0.7423], ["P", "2i", 0.3185, 0.3078, 0.6042], ["O", "2i", 0.0663, 0.2557, 0.3935], ["O", "2i", 0.267, 0.161, 0.7188], ["O", "2i", 0.2852, 0.9996, 0.0413], ["O", "2i", 0.3811, 0.5625, 0.7749], ["O", "2i", 0.4363, 0.7383, 0.4669]], "relaxed_in": "r²SCAN+U (U = 1 eV on V)", "starting_structure": "a calculated one from the Open Quantum Materials Database"}, "values": {"magnetic_order": "antiferromagnetic", "kind_of_order_is_decided_in_this_method": true, "net_moment_μB_per_formula_unit": 0.0, "site_moments_μB": {"V": [1.53, -1.53]}, "with_spin_orbit": {"sizes_of_spin_moments_μB": {"V": 1.53}}, "without_it_on_the_same_k_points": {"sizes_of_spin_moments_μB": {"V": 1.53}}, "list_of_orders": [{"order": "spins opposed in all of the V–V pairs at 3.07 Å, all at 4.93 Å, none at 4.99 Å and none at 5.15 Å", "energy_meV_per_magnetic_atom": -5.0}, {"order": "spins opposed in all of the V–V pairs at 3.07 Å, none at 4.93 Å, none at 4.99 Å and all at 5.15 Å", "energy_meV_per_magnetic_atom": -4.9}, {"order": "the ground state's order (spins opposed in all of the V–V pairs at 3.07 Å, all at 4.93 Å, all at 4.99 Å and all at 5.15 Å)", "energy_meV_per_magnetic_atom": -4.9}, {"order": "spins opposed in all of the V–V pairs at 3.07 Å, none at 4.93 Å, none at 4.99 Å and none at 5.15 Å", "energy_meV_per_magnetic_atom": -4.8}, {"order": "parallel spins", "energy_meV_per_magnetic_atom": 0}]}, "ground_state": {"method": "r²SCAN+U", "program": "dft", "energy_above_hull_meV_per_atom": 4}, "notes_on_the_results": {"notes": ["By their coarse meshes of k-points, the list's energies can be several meV off.", "Spins are opposed in all of the V–V pairs at 3.07 Å. The spins form alternating (001) layers, 2.8 to 3.0 Å apart.", "This is the lowest state found from 17 collinear starts. The list's distances and energies, per V, are from rougher runs with fewer k-points, on the structure relaxed from parallel spins. With the two compared states relaxed and with the full k-points, this state lies 5.1 meV per V below parallel spins. The order that is lowest in the list has no final run to set against this one, so the pattern of the opposed spins is in doubt. The list leaves out further states, from −4.7 up.", "The electrons with a U may settle in several states, and this is the lowest that a search found in this cell."]}}